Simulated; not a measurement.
{"formula": "BaSiO3", "space_group": "C2/c", "property": "refractive index and optical absorption", "method": {"name": "r²SCAN by independent particles, moved to HSE06's gap, without excitons, local fields, phonons or spin–orbit coupling", "program": "dft", "known_error": "In our tests on 54 crystals with direct gaps over 1.2 eV, it missed the refractive index measured below the gap by 3% on average, while Abbe numbers were about a quarter too high, and absorption near the edge was often only half the measured."}, "notes": ["The onsets share the error of HSE06's gap. In our tests on 19 crystals other than halides to which it gave over 6 eV, HSE06 missed the measured gap, mostly an edge of absorption, by 0.65 eV on average, and was usually too narrow.", "The remaining notes are on the crystal's structure and ground state.", "The gap in r²SCAN is typically 20 to 30% too narrow, by our tests."], "structure": {"cell": {"a": 12.977, "b": 7.513, "c": 11.343, "beta": 111.82}, "sites": [["Ba", "4c", 0.25, 0.25, 0], ["Ba", "8f", 0.0879, 0.2376, 0.4991], ["Si", "4e", 0, 0.8208, 0.25], ["Si", "8f", 0.1188, 0.463, 0.2466], ["O", "4e", 0, 0.3796, 0.25], ["O", "8f", 0.0448, 0.0763, 0.8826], ["O", "8f", 0.101, 0.316, 0.748], ["O", "8f", 0.125, 0.4121, 0.1128], ["O", "8f", 0.2145, 0.4122, 0.379]], "relaxed_in": "r²SCAN", "starting_structure": "a calculated one from the Alexandria database"}, "values": {"refractive_index_at_long_wavelengths": 1.63, "electronic_permittivity": 2.66, "refractive_index_at_589_nm": 1.65, "refractive_index_at_589_nm_by_polarisation": {"along b": 1.64, "along a": 1.64, "perpendicular to the ab plane": 1.66}, "birefringence_at_long_wavelengths": 0.02, "birefringence_at_589_nm": 0.02, "abbe_number": 64, "onset_of_direct_absorption_at_1_per_μm_eV": 7.01, "onset_above_band_gap_eV": 0.73, "onset_of_direct_absorption_at_10_per_μm_eV": 7.66, "direct_absorption_at_589_nm_per_μm": 0, "efficiency_of_an_ideal_solar_cell_0.5_μm_thick_by_direct_absorption_percent": 0.0}, "measured": ["Measured on BaSiO3 (P212121): refractive index 1.67."], "ground_state": {"method": "r²SCAN", "program": "dft", "energy_above_hull_meV_per_atom": 0, "magnetic_order": "none"}, "notes_on_the_results": {"notes": ["Every transition is moved up by 1.08 eV, which makes the least direct gap 6.30 eV, as in HSE06. The band gap in HSE06 is 6.28 eV, and without phonons nothing is absorbed between the two.", "The transition across r²SCAN's least direct gap, at Γ, is weak: its Kane energy 2|p|²/m is 0.12 eV, as a mean over polarisations. The first transition at that point whose mean Kane energy is 1 eV or more lies 0.71 eV higher.", "Direct absorption that is under 1 per μm, but can still matter in a thick piece, begins at the least direct gap of 6.30 eV.", "Some polarisation reaches 1 per μm at 6.86 eV, and at 7.01 eV all of them do, a spread of 0.16 eV. The first polarisation lies nearly perpendicular to the ab plane and the last along c, 32° apart.", "Up to 13 eV, the mean ε₂, smoothed, has a peak of 3.1 at 10.6 eV."]}, "run_times": {"this_property": ["HSE06 single point with band energies (30 atoms, 15 k-points, bands at 5 k-points): 32 s on 16 vCPUs (AMD EPYC).", "r²SCAN single point with independent-particle optics (30 atoms, 30 k-points, 133 empty bands): 24 min on 4 vCPUs (AMD EPYC).", "r²SCAN single point with independent-particle optics (30 atoms, 30 k-points, 1 k-point for the optics, 93 empty bands): 14 s on 16 vCPUs (AMD EPYC).", "Together these used 1.8 vCPU-hours."]}}